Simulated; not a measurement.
{"formula": "Na2ZnV2O7", "space_group": "P-42_1m", "property": "effective masses", "method": {"name": "r²SCAN without spin–orbit coupling or phonons, as the bare bands' conductivity masses, averaged over each edge's carriers at 300 K", "program": "The DFT code and BoltzTraP2 26.3.1"}, "notes": ["A carrier's mass is the harmonic mean over directions.", "The distance to the next band is the least at one k-point, among the states within 0.1 eV of the edge.", "Coordinates of k are in the reciprocal axes of the conventional cell.", "The remaining notes are on the crystal's structure and ground state.", "In a chromate or an alkali metal's vanadate, the gap in r²SCAN can be too wide, as four were by 15 to 23% in our tests."], "caution": "Some of these results are doubtful; see the notes after them.", "values": {"electron_mass_mₑ": 17, "electron_masses_by_direction_mₑ": {"in the ab plane": 15, "along c": 20}, "electron_density_of_states_mass_mₑ": 22, "effective_density_of_conduction_states_at_300_K_per_cm3": 2.5e+21, "conduction_bottom_at": "near k = (0.33, 0, 0.5)", "distance_to_the_next_conduction_band_eV": 0.0, "hole_mass_mₑ": 4.9, "hole_masses_by_direction_mₑ": {"in the ab plane": 6.5, "along c": 3.2}, "hole_density_of_states_mass_mₑ": 5.1, "effective_density_of_valence_states_at_300_K_per_cm3": 2.9e+20, "valence_top_at": "Z", "distance_to_the_next_valence_band_eV": 0.0}, "structure": {"cell": {"a": 8.248, "c": 5.062}, "sites": [["Na", "4e", 0.1639, 0.6639, 0.4915], ["Zn", "2a", 0, 0, 0], ["V", "4e", 0.3548, 0.8548, 0.0776], ["O", "2c", 0, 0.5, 0.7975], ["O", "4e", 0.3526, 0.8526, 0.7527], ["O", "8f", 0.0954, 0.171, 0.7924]], "relaxed_in": "r²SCAN", "starting_structure": "a calculated one from the Materials Project"}, "ground_state": {"method": "r²SCAN", "program": "dft", "energy_above_hull_meV_per_atom": 12, "magnetic_order": "none"}, "notes_on_the_results": {"on_the_method": {"known_error": "We have no test on bands as narrow as its electrons' and holes', whose masses depend strongly on the functional, and whose real carriers often hop as small polarons."}}, "run_times": {"this_property": ["r²SCAN single point with band energies, 5 runs (24 atoms, 24 k-points): from 11 s (bands at 26 k-points) to 48 s (bands at 320 k-points) on 16 vCPUs (AMD EPYC), summing to 2.5 min.", "r²SCAN single point with band energies (24 atoms, 24 k-points, bands at 1 k-point): 12 s on 4 vCPUs (AMD EPYC).", "BoltzTraP2, band interpolation and Boltzmann transport (24 atoms, 12 bands, 187 irreducible k-points): 4 s on 4 vCPUs (Intel Xeon).", "Together these used 41 vCPU-minutes."]}}